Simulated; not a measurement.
{"formula": "Yb3Re2O10", "space_group": "C2/m", "property": "band gap", "method": {"name": "HSE06, without phonons or spin–orbit coupling", "program": "dft", "known_error": "We have no test on such magnets, and in our tests on 44 magnetic insulators of 3d metals HSE06 missed the measured gap by 0.7 eV on average."}, "notes": ["The least direct gap is taken within one spin.", "HSE06's band edges were sought on its k-mesh, at points where the ground state's bands lie at or near their edges, and where its own levels pointed to a narrower gap. So a place that symmetry doesn't fix is usually taken from those bands, and is only rough.", "HSE06 with spin–orbit coupling isn't set up here for magnets.", "Spin–orbit coupling, which is left out, splits a partly filled f shell, and may change this gap markedly.", "An atomic sphere holds only a third to three quarters of a 4d or 5d ion's spin.", "Coordinates of k are in the reciprocal axes of the conventional cell.", "The remaining notes are on the crystal's structure and ground state.", "r²SCAN binds trivalent Yb too weakly, by about 0.6 eV for each Yb atom beyond its usual error, and divalent YbCl₂ by 0.4, in our tests against measurement. It also puts Yb's filled 4f levels too high, which narrows the gap of a compound of divalent Yb or closes it.", "r²SCAN can give a metal moments that are too large, or that the real one lacks, and can choose the wrong order."], "caution": "The crystal's structure or ground state is in some doubt; see the notes after the results.", "values": {"band_gap_eV": 0.71, "gap_type": "indirect", "valence_top_at": "zone-boundary point k = (1, 0, −0.5)", "conduction_bottom_at": "near k = (0.8, 0, −0.75)", "least_direct_gap_eV": 0.76, "least_direct_gap_at": "zone-boundary point k = (1, 0, −0.5)", "band_gap_with_spin_orbit_eV": null, "sizes_of_the_largest_moments_within_atomic_spheres_μB": {"Yb": 0.97, "Re": 0.17}}, "structure": {"cell": {"a": 7.604, "b": 7.39, "c": 6.957, "beta": 112.62}, "sites": [["Yb", "2a", 0, 0, 0], ["Yb", "4h", 0, 0.2543, 0.5], ["Re", "4i", 0.3636, 0, 0.8171], ["O", "4i", 0.0942, 0, 0.7155], ["O", "4i", 0.3332, 0, 0.5228], ["O", "4i", 0.3414, 0, 0.0856], ["O", "8j", 0.1202, 0.2553, 0.2105]], "relaxed_in": "r²SCAN", "starting_structure": "a guess, made by putting other elements into another crystal's structure, and relaxing or resizing it with learned potentials"}, "ground_state": {"method": "r²SCAN", "program": "dft", "energy_above_hull_meV_per_atom": 61, "band_gap_eV": 0.0, "band_gap_with_spin_orbit_eV": 0.0, "magnetic_order": "ferromagnetic", "kind_of_order_is_decided_in_this_method": false}, "notes_on_the_results": {"notes": ["Both edges belong to the minority spin.", "The structure was relaxed as a metal's, since r²SCAN leaves it no gap.", "The remaining notes are on the crystal's structure and ground state.", "The magnetic order is undecided, since the lowest states are too close to rank with confidence.", "With an open 4f shell on Yb, the crystal may really have a gap: in our tests r²SCAN left none in NaYbS₂, to which HSE06 gave 2.2 eV."]}, "run_times": {"this_property": ["HSE06 single point with band energies, 2 runs (15 atoms, 100 k-points, spin-polarised): 22 min (bands at 5 k-points) and 30 min (bands at 15 k-points) on 16 vCPUs (Intel Xeon).", "PBEsol+U single point (15 atoms, 12 k-points, spin-polarised): 37 s on 4 vCPUs (Intel Xeon).", "HSE06 single point (15 atoms, 100 k-points, spin-polarised): 11 min on 16 vCPUs (Intel Xeon).", "Together these used 17 vCPU-hours."]}}